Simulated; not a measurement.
{"formula": "CdH2SeBr2", "space_group": "Cmc2_1", "property": "electric field gradients and quadrupole couplings", "method": {"name": "r²SCAN+rVV10", "program": "dft", "known_error": "In our tests on 74 crystals, 83 quadrupole couplings of various elements lay typically 10% from the measured ones, and within 25% four times in five, though small ones can be far off."}, "notes": ["The gradients are for atoms at rest. Vzz is the tensor's principal value of largest size. A coupling is the size of eQVzz/h, for the isotope's tabulated quadrupole moment Q (Stone, IAEA, INDC(NDS)-0833, 2021).", "Our tests had no ²H.", "The remaining notes are on the crystal's structure and ground state.", "The gap in r²SCAN+rVV10 is typically 20 to 30% too narrow, by our tests."], "values": {"sites": {"Cd": {"Vzz_1e21_V_per_m2": 4.06, "asymmetry": 0.49}, "H": {"Vzz_1e21_V_per_m2": 1.5, "asymmetry": 0.07, "isotope": "2H", "quadrupole_coupling_size_MHz": 0.104, "highest_NQR_line_MHz": 0.08}, "Se": {"Vzz_1e21_V_per_m2": -30.6, "asymmetry": 0.77}, "Br": {"Vzz_1e21_V_per_m2": -18.1, "asymmetry": 0.22, "Vzz_axis": "at 34° to the line to its nearest atom, an H", "isotope": "79Br", "quadrupole_coupling_size_MHz": 135, "highest_NQR_line_MHz": 68.2}}}, "structure": {"cell": {"a": 10.948, "b": 7.44, "c": 6.642}, "sites": [["Cd", "4a", 0, 0.098, 0], ["H", "8b", 0.0964, 0.3128, 0.3813], ["Se", "4a", 0, 0.3881, 0.25], ["Br", "8b", 0.1656, 0.1218, 0.6973]], "relaxed_in": "r²SCAN+rVV10", "starting_structure": "a calculated one from the Alexandria database"}, "ground_state": {"method": "r²SCAN+rVV10", "program": "dft", "energy_above_hull_meV_per_atom": 35, "magnetic_order": "none"}, "notes_on_the_results": {"notes": ["By Löwdin's projections, Br's p orbital along the axis of Vzz holds 1.95 electrons, and the two across it 1.84 each on average. These counts move charge from anions to cations, so they compare only between sites with like neighbours, and to about 0.03 electron. In our tests an imbalance of under 0.2 electron followed the gradient poorly."]}, "run_times": {"this_property": ["r²SCAN+rVV10 single point with electric field gradients (12 atoms, 150 k-points): 63 s on 4 vCPUs (Intel Xeon).", "r²SCAN+rVV10 single point (12 atoms, 150 k-points): 42 s on 4 vCPUs (Intel Xeon).", "Together these used 7.0 vCPU-minutes."]}}